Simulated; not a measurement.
{"formula": "PuOs2Si2", "space_group": "I4/mmm", "property": "Bader charges", "method": {"name": "r²SCAN, with Bader's analysis of the density", "program": "our DFT code", "known_error": "In our tests on over 100 crystals, our DFT code's and VASP's mean charges of an element differed by 0.01 e in the median, and by about 0.3 e at most, in perchlorates, where our DFT code's match a calculation with all the electrons."}, "notes": ["A Bader charge is not an oxidation state: in a salt it's usually smaller, and in an alloy it also counts how the atoms share the space.", "Our own script averages the atoms' charges, and gives any maximum of the density on a bond between two like atoms of a non-metal or metalloid to those atoms.", "Electrons between the atoms, as in an electride, count as an atom's unless the density has a maximum there.", "The values leave out spin–orbit coupling.", "The remaining notes are on the crystal's structure and ground state.", "A partly filled 5f shell has several states in r²SCAN, and a calculation can end in one that is up to 0.1 eV per atom above the lowest, with another gap and another ranking of the magnetic orders. In our tests, r²SCAN's volumes for metals with moments on plutonium ran from 6% too small to 10% too large.", "The ground state's moments on plutonium are the spins alone, without the orbital moments that spin–orbit coupling brings. The real moments on plutonium, and their order, may be quite different, and in many such metals they vanish.", "DFT can miss strong correlation in the 5f bands of plutonium, so the real states at the Fermi level may be quite different.", "r²SCAN can give a metal moments that are too large, or that the real one lacks, and can choose the wrong order."], "values": {"mean_charges_e": {"Pu": 1.51, "Os": -1.39, "Si": 0.64}, "mean_basin_volumes_Å3": {"Pu": 19.4, "Os": 20.6, "Si": 12.1}}, "structure": {"cell": {"a": 4.154, "c": 9.841}, "sites": [["Pu", "2a", 0, 0, 0], ["Os", "4d", 0, 0.5, 0.25], ["Si", "4e", 0, 0, 0.3699]], "relaxed_in": "r²SCAN", "starting_structure": "a calculated one from the Materials Project"}, "ground_state": {"method": "r²SCAN", "program": "our DFT code", "energy_above_hull_meV_per_atom": 0, "magnetic_order": "ferromagnetic"}, "run_times": {"this_property": ["Our DFT code, r²SCAN single point with Bader charges (5 atoms, 1,152 k-points, spin-polarised): 50 s on 4 vCPUs (Intel Xeon)."]}}